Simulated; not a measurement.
{"material": "amorphous SiO₂/largely crystalline HfO₂ with an oxide layer of 75% Te and 25% Dy", "family": "dipole layers between amorphous silica and largely crystalline hafnia", "design": {"dopant": "Te", "codopant": "Dy", "share": 25}, "added_cations_1e14_per_cm2": {"Dy": 1.81, "Te": 5.44}, "method": "Learned potentials made this structure. NEP89 quenched the two films, and PET-MAD relaxed them, and then, with every mass set to 25 u, melted the middle of the stack at 5000 K, held it at 3200 K for 4.5 ps, cooled it to 1400 K in 9 ps and then to 100 K, and relaxed it. r²SCAN in our DFT code at 500 eV (PAW, Γ point, dipole correction) then relaxed it for up to 12 steps, towards 0.12 eV/Å. Atoms tagged 0 stayed where the potentials put them, and those tagged 2 moved as one body. The undoped stacks' and crystalline oxides' values were calculated beforehand in our DFT code, with the same PAW files. A threshold shift is the vacuum step of a blank, which is the same stack with a layer of HfO₂, less this stack's. The learned potential is poor for open 4f shells, so it melted Y in place of Dy, and only the DFT relaxation tells the two apart. There Dy is trivalent, with its 4f electrons held in the core, so their levels are left out of the gap.", "check_against_measurements": "This method missed its check: for six elements, differences between mean shifts were 0.32 V off, where 0.25 was allowed and predicting no change gives 0.44. That supports a large change's direction, and not its size. The other quantities are unchecked. Measured with Dy alone, in other stacks: about −0.25 V from a 1 nm cap, of which an unknown share reached the interface (Van Elshocht et al., Journal of Vacuum Science and Technology B 27, 209, 2009). No measured shift was compared for Te.", "limits": "There is no silicon channel, gate metal or fixed charge, and the layer was put at the interface by hand. The potentials have no explicit long-range electrostatics. PET-MAD's energies favour large dipoles more than r²SCAN's do, so it probably exaggerates differences between layers. The slab's free faces can set its gap. The melt's height is fixed by an assumed volume for each oxide, which the added thickness mostly repeats.", "note": "This is one small glass. Its step scatters from glass to glass by 0.6 to 1.2 V, depending on the layer, so only the mean of many is a prediction. A state's shares are as our DFT code divides it among the atoms, and another division would give other shares.", "caution": "Some of these results are doubtful; see the notes after them.", "zero_of_the_shifts": "The blank only adds HfO₂ to HfO₂, which should shift nothing, yet its vacuum step lies 0.26 ± 0.05 V from that of the stack with no layer, for an unknown cause. So the zero of these shifts is unsure by about that much, and those from the blank were mostly more negative than the measured ones.", "threshold_shift_of_all_cells_V": {"mean": -0.775, "standard_error": 0.076, "cells": 127, "mean_from_the_stack_with_no_layer": -0.503}, "r2SCAN": {"vacuum_step_hafnia_less_silica_eV": -1.549, "slab_gap_eV": 3.422, "highest_filled_state_shares": {"Si": 0.01, "O": 0.77, "Hf": 0.01, "Dy": 0.01, "Te": 0.2}, "lowest_empty_state_shares": {"Si": 0.01, "O": 0.44, "Hf": 0.2, "Dy": 0.0, "Te": 0.35}, "threshold_shift_V": -0.067, "largest_force_left_eV_per_angstrom": 0.617, "dopants": {"Dy": {"effective_coordination_number": 3.68, "oxygen_bond_angstrom": 2.148, "share_of_its_oxygens_on_Si": 0.71, "share_of_its_oxygens_on_Hf": 0.0}, "Te": {"effective_coordination_number": 3.19, "oxygen_bond_angstrom": 1.927, "share_of_its_oxygens_on_Si": 0.32, "share_of_its_oxygens_on_Hf": 0.58}}, "Si_O_Si_bridges": 40, "oxygens_on_one_Si": 16, "O_O_bonds": 0}, "structure_from_the_learned_potentials": {"cell_angstrom": [10.5, 10.5, 29.0], "elements": "Si O Si O O O O O O Si O O O O Si Si O Si O Si O O O O Si O Si Si O O Si O O Si Si Si O O O Si O Si O O O Si Si Si Si O O O O O O O O O O O Si Si O O Si O O Si O O O O Hf O O O O O O O O O O O Hf Hf Hf O Hf O O O O O Hf Hf O O Hf O Hf O O O Hf O O O O Hf Hf O O Hf O O O O Hf Hf O O Hf Hf O O Hf O O Hf O O O Hf Hf O O O Hf O Hf O Hf O Dy O O Te O O O O Te O Te Te Te O O O O O Dy O Te O O", "tags": "11101010110010101110000110000110000010011010110111100110111000100001110011112122211211121222111221212222121122212221211121121112211112211221222211111111111111111111111", "positions_angstrom": [[3.612, 1.112, 14.337], [0.574, 2.675, 12.468], [10.243, 1.109, 17.61], [9.895, 1.526, 5.985], [6.608, 2.394, 12.104], [2.95, 8.216, 5.263], [1.503, 6.545, 14.68], [3.954, 6.67, 8.688], [5.636, 0.819, 10.191], [6.291, 9.853, 10.396], [7.539, 0.433, 5.217], [5.524, 9.154, 5.188], [1.239, 7.012, 11.725], [8.316, 4.594, 7.629], [6.118, 8.165, 12.676], [4.426, 3.384, 8.511], [2.098, 2.39, 10.388], [7.224, 4.353, 8.794], [10.358, 1.11, 10.051], [0.412, 2.685, 6.528], [1.203, 8.597, 7.174], [1.874, 0.763, 8.152], [1.94, 2.366, 6.112], [7.228, 5.573, 9.856], [7.955, 5.894, 11.26], [10.326, 4.081, 5.963], [7.068, 9.426, 5.658], [8.041, 10.284, 8.258], [0.317, 2.795, 8.157], [5.574, 8.62, 9.669], [2.157, 2.694, 12.057], [9.375, 7.399, 7.208], [2.1, 6.208, 6.757], [9.219, 7.242, 5.591], [4.06, 9.236, 5.918], [2.875, 1.327, 6.962], [9.434, 1.553, 18.968], [3.12, 4.274, 8.182], [8.546, 5.795, 5.266], [6.945, 3.593, 13.208], [4.562, 7.818, 12.598], [1.636, 7.568, 5.984], [7.169, 7.059, 12.051], [5.764, 4.244, 8.158], [7.378, 2.979, 9.774], [6.04, 2.327, 10.574], [8.265, 1.59, 6.094], [4.141, 8.284, 8.947], [0.454, 6.73, 10.349], [4.733, 3.143, 10.113], [7.784, 10.063, 9.808], [0.289, 7.352, 5.058], [3.415, 0.221, 5.919], [9.537, 6.028, 10.892], [3.005, 8.856, 9.906], [9.588, 9.929, 7.922], [7.906, 4.575, 12.263], [2.746, 10.454, 15.106], [6.42, 9.578, 11.949], [7.849, 1.303, 7.672], [10.303, 8.498, 7.972], [2.657, 5.803, 8.232], [1.402, 5.893, 9.307], [7.112, 9.356, 7.29], [8.732, 4.411, 6.085], [4.313, 8.902, 7.469], [8.168, 8.371, 5.057], [1.067, 1.744, 9.234], [9.654, 1.992, 16.349], [10.469, 8.041, 9.517], [4.19, 2.051, 7.608], [7.878, 3.098, 5.592], [2.27, 1.177, 19.679], [3.246, 2.91, 19.112], [0.168, 5.163, 20.19], [3.177, 4.908, 15.633], [0.633, 4.058, 23.942], [1.942, 6.54, 18.935], [4.135, 4.058, 23.942], [0.634, 9.307, 23.943], [9.386, 1.649, 21.933], [1.909, 4.395, 17.628], [9.374, 4.032, 18.213], [7.634, 9.306, 23.942], [3.653, 3.338, 17.044], [3.485, 7.589, 19.429], [5.851, 7.127, 16.888], [4.136, 9.307, 23.942], [9.129, 6.127, 18.928], [5.885, 9.624, 22.123], [5.883, 1.651, 21.933], [9.386, 9.624, 22.122], [9.612, 9.672, 14.969], [4.206, 0.693, 20.254], [1.783, 6.291, 16.775], [2.384, 8.156, 23.513], [4.131, 6.866, 23.88], [0.953, 2.817, 20.11], [9.386, 2.907, 23.515], [9.293, 6.998, 14.675], [4.135, 5.492, 22.412], [7.637, 4.057, 23.943], [7.637, 6.865, 23.883], [4.136, 1.617, 23.89], [2.872, 9.439, 16.829], [2.384, 4.376, 22.124], [4.674, 1.491, 17.55], [2.948, 9.477, 18.875], [9.386, 4.371, 22.12], [5.885, 2.906, 23.516], [9.386, 8.156, 23.514], [6.261, 2.985, 19.446], [0.635, 6.865, 23.887], [4.136, 0.245, 22.417], [2.379, 6.902, 21.929], [3.994, 5.422, 20.235], [0.636, 1.616, 23.888], [7.656, 0.109, 20.358], [9.533, 8.313, 16.369], [9.329, 9.916, 19.75], [2.387, 1.654, 21.935], [5.036, 4.643, 17.602], [9.544, 3.275, 20.122], [2.385, 2.908, 23.517], [1.374, 1.071, 17.743], [3.526, 7.438, 17.193], [2.125, 4.533, 19.639], [5.886, 4.374, 22.125], [5.886, 6.9, 21.931], [5.938, 5.06, 19.328], [9.689, 10.068, 17.633], [0.677, 0.039, 20.336], [10.216, 6.48, 17.222], [7.636, 0.242, 22.415], [0.634, 5.494, 22.413], [7.847, 5.056, 20.26], [5.376, 6.265, 15.205], [7.635, 1.615, 23.885], [0.636, 0.244, 22.416], [10.312, 4.42, 15.345], [7.637, 5.491, 22.413], [9.388, 6.899, 21.931], [5.885, 8.157, 23.513], [2.386, 9.628, 22.126], [9.254, 2.198, 11.414], [5.354, 7.172, 18.939], [5.113, 0.422, 14.162], [8.785, 3.716, 16.242], [2.978, 1.413, 12.838], [7.317, 5.953, 17.898], [7.924, 3.083, 14.37], [0.929, 9.718, 12.774], [0.064, 0.424, 13.881], [2.862, 4.046, 12.602], [5.734, 1.197, 19.134], [6.405, 10.008, 15.325], [4.041, 5.37, 13.972], [9.012, 0.695, 12.857], [1.219, 8.432, 16.588], [9.094, 8.047, 19.217], [7.484, 8.387, 16.593], [3.657, 2.408, 15.268], [2.598, 8.669, 11.957], [5.524, 4.149, 13.684], [10.488, 5.846, 13.853], [5.034, 9.176, 16.381], [6.62, 8.518, 14.195]]}, "structure_after_r2SCAN": {"cell_angstrom": [10.5, 10.5, 29.0], "elements": "Si O Si O O O O O O Si O O O O Si Si O Si O Si O O O O Si O Si Si O O Si O O Si Si Si O O O Si O Si O O O Si Si Si Si O O O O O O O O O O O Si Si O O Si O O Si O O O O Hf O O O O O O O O O O O Hf Hf Hf O Hf O O O O O Hf Hf O O Hf O Hf O O O Hf O O O O Hf Hf O O Hf O O O O Hf Hf O O Hf Hf O O Hf O O Hf O O O Hf Hf O O O Hf O Hf O Hf O Dy O O Te O O O O Te O Te Te Te O O O O O Dy O Te O O", "tags": "11101010110010101110000110000110000010011010110111100110111000100001110011112122211211121222111221212222121122212221211121121112211112211221222211111111111111111111111", "positions_angstrom": [[3.535, 0.587, 14.131], [0.596, 2.303, 12.47], [10.218, 0.725, 17.205], [9.895, 1.526, 5.985], [6.695, 2.26, 11.98], [2.95, 8.216, 5.263], [1.807, 6.243, 14.283], [3.954, 6.67, 8.688], [5.651, 0.812, 10.015], [6.263, 9.846, 10.339], [7.539, 0.433, 5.217], [5.524, 9.154, 5.188], [1.163, 6.873, 11.729], [8.316, 4.594, 7.629], [6.062, 8.14, 12.55], [4.426, 3.384, 8.511], [2.085, 2.261, 10.345], [7.224, 4.363, 8.771], [10.29, 1.067, 9.986], [0.412, 2.685, 6.528], [1.203, 8.597, 7.174], [1.874, 0.763, 8.152], [1.94, 2.366, 6.112], [7.209, 5.625, 9.764], [7.89, 5.929, 11.184], [10.326, 4.081, 5.963], [7.068, 9.426, 5.658], [8.041, 10.284, 8.258], [0.317, 2.795, 8.157], [5.592, 8.592, 9.617], [2.158, 2.35, 12.009], [9.375, 7.399, 7.208], [2.1, 6.208, 6.757], [9.219, 7.242, 5.591], [4.06, 9.236, 5.918], [2.875, 1.327, 6.962], [9.405, 1.076, 18.6], [3.12, 4.274, 8.182], [8.546, 5.795, 5.266], [6.996, 3.446, 13.104], [4.546, 7.684, 12.517], [1.636, 7.568, 5.984], [7.189, 7.189, 11.854], [5.764, 4.244, 8.158], [7.396, 2.996, 9.723], [6.072, 2.293, 10.472], [8.265, 1.59, 6.094], [4.14, 8.276, 8.947], [0.396, 6.676, 10.299], [4.745, 3.132, 10.111], [7.785, 10.037, 9.813], [0.289, 7.352, 5.058], [3.415, 0.221, 5.919], [9.504, 5.939, 10.857], [3.015, 8.796, 9.953], [9.588, 9.929, 7.922], [7.623, 4.662, 12.183], [2.809, 9.654, 14.533], [6.237, 9.617, 11.903], [7.849, 1.303, 7.672], [10.303, 8.498, 7.972], [2.657, 5.803, 8.232], [1.394, 5.871, 9.297], [7.112, 9.356, 7.29], [8.732, 4.411, 6.085], [4.313, 8.902, 7.469], [8.168, 8.371, 5.057], [1.016, 1.7, 9.202], [9.74, 1.75, 16.02], [10.452, 8.014, 9.516], [4.19, 2.051, 7.608], [7.878, 3.098, 5.592], [2.24, 0.629, 19.292], [3.247, 2.352, 18.744], [0.195, 4.643, 19.889], [3.281, 4.436, 15.32], [0.617, 3.462, 23.563], [1.85, 5.98, 18.524], [4.118, 3.462, 23.563], [0.618, 8.711, 23.564], [9.37, 1.053, 21.554], [1.943, 3.838, 17.288], [9.401, 3.606, 17.94], [7.618, 8.71, 23.563], [3.706, 2.848, 16.735], [3.34, 7.087, 19.056], [5.827, 6.741, 16.658], [4.119, 8.71, 23.563], [9.145, 5.653, 18.667], [5.869, 9.028, 21.744], [5.866, 1.055, 21.554], [9.369, 9.027, 21.743], [9.457, 9.092, 14.591], [4.181, 0.135, 19.852], [1.688, 5.667, 16.364], [2.367, 7.56, 23.134], [4.115, 6.27, 23.501], [0.944, 2.28, 19.745], [9.369, 2.311, 23.136], [9.584, 6.506, 14.242], [4.119, 4.896, 22.033], [7.62, 3.461, 23.564], [7.621, 6.269, 23.504], [4.12, 1.021, 23.51], [2.777, 8.835, 16.429], [2.368, 3.78, 21.745], [4.914, 1.151, 17.197], [2.834, 8.965, 18.462], [9.369, 3.775, 21.741], [5.869, 2.31, 23.137], [9.369, 7.56, 23.135], [6.225, 2.59, 19.216], [0.618, 6.269, 23.508], [4.12, -0.352, 22.038], [2.362, 6.306, 21.55], [3.943, 4.895, 19.875], [0.619, 1.02, 23.509], [7.658, -0.551, 19.984], [9.49, 7.808, 16.074], [9.34, 9.454, 19.272], [2.37, 1.058, 21.555], [5.065, 4.239, 17.302], [9.542, 2.762, 19.77], [2.368, 2.312, 23.138], [1.336, 0.567, 17.386], [3.438, 6.924, 16.817], [2.12, 3.985, 19.287], [5.87, 3.778, 21.745], [5.869, 6.304, 21.552], [5.916, 4.642, 19.02], [9.608, 9.708, 17.139], [0.656, -0.503, 19.965], [10.081, 5.832, 16.821], [7.62, -0.354, 22.036], [0.618, 4.897, 22.034], [7.855, 4.557, 19.934], [5.446, 5.97, 14.92], [7.618, 1.019, 23.506], [0.62, -0.352, 22.037], [10.809, 4.124, 15.134], [7.621, 4.895, 22.034], [9.372, 6.303, 21.552], [5.868, 7.561, 23.133], [2.37, 9.032, 21.746], [9.216, 2.029, 11.458], [5.234, 6.753, 18.666], [5.139, 0.243, 14.187], [9.14, 3.588, 15.9], [3.005, 0.988, 12.618], [7.299, 5.607, 17.705], [8.246, 2.978, 13.993], [0.716, 9.511, 12.407], [-0.106, -0.011, 13.72], [2.887, 3.669, 12.585], [5.76, 0.81, 18.878], [6.374, 9.733, 15.315], [4.177, 5.007, 13.752], [8.869, 0.441, 12.765], [1.094, 7.851, 16.289], [9.328, 7.606, 18.587], [7.442, 7.967, 16.382], [3.169, 1.702, 15.201], [2.601, 8.593, 12.018], [5.554, 3.608, 13.858], [10.853, 5.476, 13.388], [4.992, 8.788, 16.255], [6.608, 8.379, 14.065]]}, "notes_on_the_results": {"known_limit": "Where our DFT code holds a lanthanide's 4f shell in the core, it uses pslibrary's PAW files with an added f projector. That projector was set by agreement with VASP, so a repeat in VASP isn't wholly independent. "}, "run_times": ["melt and quench of 2 cells with the learned potential PET-MAD, 64 runs (167 atoms): 2,079 to 9,464 s each on 4 vCPUs (AMD EPYC, Intel Xeon).", "r²SCAN relaxation in our DFT code, 127 runs (167 atoms): 166 to 764 s each on 16 vCPUs (AMD EPYC, Intel Xeon).", "HSE06 single point in our DFT code, 4 runs (167 atoms): 463 to 773 s each on 16 vCPUs (AMD EPYC)."]}